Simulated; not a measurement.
{"formula": "RaPb2S3", "space_group": "Immm", "property": "refractive index and optical absorption", "method": {"name": "r²SCAN+rVV10 by independent particles, moved to HSE06's gap, without excitons, local fields, phonons or spin–orbit coupling", "program": "dft", "known_error": "In our tests on 54 crystals with direct gaps over 1.2 eV, it missed the refractive index measured below the gap by 3% on average, while Abbe numbers were about a quarter too high, and absorption near the edge was often only half the measured."}, "notes": ["If p, d or f levels of Pb form a band edge, spin–orbit coupling mixes them, which can shrink the spread between polarisations.", "The onsets share the error of HSE06's gap. In our tests on 56 compounds of Tl, Pb or Bi, HSE06 without spin–orbit coupling missed the measured gap by 0.5 eV on average, and was usually too wide.", "Coordinates of k are in the reciprocal axes of the conventional cell.", "The remaining notes are on the crystal's structure and ground state.", "Nearly all the compounds of Ra from which the hull is built are copies of like elements' compounds, so a missing competing phase is likelier than usual.", "Without spin–orbit coupling, the gap in r²SCAN+rVV10 of a compound of Pb, Bi or Po can be far wider than the real one, as it is in PbTe and Bi₂Te₃.", "With spin–orbit coupling a gap in r²SCAN+rVV10 is usually too narrow, so it needn't be nearer the real one than the gap without."], "caution": "Some of these results are doubtful; see the notes after them.", "values": {"refractive_index_at_long_wavelengths": 2.92, "electronic_permittivity": 8.54, "refractive_index_at_589_nm": 3.42, "refractive_index_at_589_nm_by_polarisation": {"along a": 3.28, "along b": 3.73, "along c": 3.23}, "birefringence_at_long_wavelengths": 0.153, "birefringence_at_589_nm": 0.497, "abbe_number": null, "onset_of_direct_absorption_at_1_per_μm_eV": 2.28, "onset_above_band_gap_eV": 0.12, "onset_of_direct_absorption_at_10_per_μm_eV": 2.44, "direct_absorption_at_589_nm_per_μm": 0, "efficiency_of_an_ideal_solar_cell_0.5_μm_thick_by_direct_absorption_percent": 15.8}, "structure": {"cell": {"a": 4.325, "b": 6.194, "c": 13.119}, "sites": [["Ra", "2a", 0, 0, 0], ["Pb", "4i", 0, 0, 0.333], ["S", "2d", 0.5, 0, 0.5], ["S", "4j", 0.5, 0, 0.1809]], "relaxed_in": "r²SCAN+rVV10", "starting_structure": "a guess, made by putting other elements into another crystal's structure, with its cell estimated from like compounds, by learned potentials and a fit to DFT's volumes"}, "ground_state": {"method": "r²SCAN+rVV10", "program": "dft", "energy_above_hull_meV_per_atom": 27, "magnetic_order": "none"}, "notes_on_the_results": {"notes": ["Every transition is moved up by 0.35 eV, which makes the least direct gap 2.26 eV, as in HSE06. The band gap in HSE06 is 2.15 eV, and without phonons nothing is absorbed between the two.", "The transition across r²SCAN+rVV10's least direct gap, at the zone-boundary point k = (0.5, 0.5, 0.5), is allowed: its Kane energy 2|p|²/m is 2.32 eV, as a mean over polarisations (0.00 along a, 7.0 along b and 0.00 along c).", "Some polarisation reaches 1 per μm at 2.26 eV, and at 2.59 eV all of them do, a spread of 0.33 eV. By axis, it is first reached at 2.59 eV along a, 2.26 eV along b and 2.33 eV along c.", "Up to 9 eV, the mean ε₂, smoothed by 0.1 eV, has peaks of 18 at 3.7 eV and 4.6 at 7.6 eV.", "The mean index rises by 0.4711 from 656 to 486 nm, for an Abbe number of 5.1, which doesn't count, since the crystal absorbs at or near those wavelengths.", "Sunlight (AM1.5G) offers 11.5 mA/cm² above the band gap of 2.15 eV, of which a film 500 nm thick on a mirror, with no reflection at its front, absorbs 9.3 by direct transitions. With only the radiative loss of a perfect absorber with that gap, a film's efficiency would be 15.8%.", "Spin–orbit coupling, which is left out, narrows the least direct gap by 0.73 eV, and may move the onsets by as much. The absorption at 589 nm could then be much stronger. A solar cell's efficiency could be far from this one."]}, "run_times": {"this_property": ["HSE06 single point with band energies (6 atoms, 48 k-points, bands at 5 k-points): 17 s on 16 vCPUs (Intel Xeon).", "r²SCAN+rVV10 single point with independent-particle optics, 2 runs (6 atoms, 120 k-points): 31 s (1 k-point for the optics, 17 empty bands) and 1.9 min (37 empty bands, k·p interpolation between the k-points) on 4 vCPUs (Intel Xeon).", "Together these used 14 vCPU-minutes."]}}